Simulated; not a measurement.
{"formula": "Nb6VGa", "space_group": "Pm-3", "property": "plasma frequency and Fermi velocity", "method": {"name": "r²SCAN", "program": "The DFT code and BoltzTraP2 26.3.1", "known_error": "In our tests on 28 metals, its plasma frequencies missed the measured ones by 13% in the median and were mostly too high, most of all in the magnets Fe and FeSn, at 1.7 and 2.6 times the measured."}, "notes": ["BoltzTraP2 interpolated the bands from 589 irreducible k-points. The sums over the Fermi surface are at 300 K, without spin–orbit coupling. The plasma frequency is Drude's, unscreened. All electrons are taken to have one mean free path λ, which isn't calculated. Correlations that make electrons heavier are left out.", "These are the figures of the magnetic order that is given, and can change much with that order.", "The remaining notes are on the crystal's structure and ground state.", "r²SCAN can give a metal moments that are too large, or that the real one lacks, and can choose the wrong order."], "values": {"plasma_frequency_eV": 3.4, "rms_fermi_velocity_1e5_m_per_s": 3.02, "resistivity_times_mean_free_path_1e-16_ohm_m2": 13.9, "spin_polarisation_of_current_percent": -22}, "structure": {"cell": {"a": 5.165}, "sites": [["Nb", "6f", 0.2449, 0, 0.5], ["V", "1a", 0, 0, 0], ["Ga", "1b", 0.5, 0.5, 0.5]], "relaxed_in": "r²SCAN", "starting_structure": "a calculated one from the Alexandria database"}, "ground_state": {"method": "r²SCAN", "program": "dft", "energy_above_hull_meV_per_atom": 12, "magnetic_order": "ferromagnetic"}, "notes_on_the_results": {"notes": ["The mean plasma frequency is 2.12 eV for the majority spin and 2.65 eV for the minority spin, which add in squares. In these sums the two spins have 0.32 and 0.52 states per eV and atom, with root-mean-square velocities of 3.06 and 2.99 × 10⁵ m/s. With one relaxation time, the current's spin polarisation is 22%, in favour of the minority spin."]}, "run_times": {"this_property": ["r²SCAN single point with band energies, 7 runs (8 atoms, 864 k-points, spin-polarised): from 12 s (bands at 45 k-points) to 27 s (bands at 320 k-points) on 16 vCPUs (AMD EPYC), summing to 2.3 min.", "BoltzTraP2, band interpolation and Boltzmann transport, 4 runs (8 atoms): from 4 s (13 bands, 45 irreducible k-points) to 8 s (14 bands, 589 irreducible k-points) on 4 vCPUs (AMD EPYC), summing to 24 s.", "Together these used 38 vCPU-minutes."]}}